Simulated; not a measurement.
{"series": "Dopants on 3.12% of the Zn sites of MgZnO₂ (6.6×10²⁰ cm⁻³)", "what_changes": "the dopant", "about": "These values are gathered from the members' own records, and the series may have further members that aren't given here. A pair of members is compared in the methods that have both. The methods disagree on it if two put it in opposite orders, each by more than any stated margin, and it's otherwise too close to tell if one is within that margin. Signs are counted likewise. A percentage is null where the mean size is within the margin. Agreement between methods doesn't show that they're right.", "quantities": [{"quantity": "free electrons for each dopant, with holes negative", "methods_and_checks": ["Plane-wave PAW calculations in VASP 6.6.1 (our patched build) of ordered supercells with the undoped lattice, on r²SCAN's structures (with rVV10 in a layered host), with no spin–orbit coupling. Our own script unfolds their bands onto the host's."], "members": [{"member": "Al", "r²SCAN": 1.0, "TASK": 1.0, "LAK": 1.0}, {"member": "Si", "r²SCAN": 2.0, "TASK": 2.0, "LAK": 2.0}, {"member": "Ga", "r²SCAN": 1.0, "TASK": 1.0, "LAK": 1.0}, {"member": "Ge", "note": "Another site or form lies close, and the other methods might prefer it. In r²SCAN and LAK a band edge isn't well defined. In TASK other states lie between the host's edges, so the cell's own gap is narrower.", "r²SCAN": 0.0, "TASK": 0.0, "LAK": 0.0}, {"member": "Zr", "note": "Another site or form lies close, and the other methods might prefer it. In r²SCAN, TASK and LAK its effect on the Fermi level is uncertain.", "r²SCAN": 2.0, "TASK": 2.0, "LAK": 2.0}, {"member": "Nb", "note": "In r²SCAN, TASK and LAK it has a moment.", "r²SCAN": 1.0, "TASK": 1.0, "LAK": 1.0}, {"member": "Mo", "note": "It lowers its site's symmetry to the point group 1. Another site or form lies close, and the other methods might prefer it. In r²SCAN, TASK and LAK it has a moment. In TASK its carriers are neither clearly free nor clearly bound. In TASK a band edge isn't well defined.", "r²SCAN": 1.0, "LAK": 1.0}, {"member": "In", "r²SCAN": 1.0, "TASK": 1.0, "LAK": 1.0}, {"member": "Sn", "note": "In r²SCAN, TASK and LAK a band edge isn't well defined.", "r²SCAN": 0.0, "TASK": 0.0, "LAK": 0.0}, {"member": "Sb", "note": "Another site or form lies close, and the other methods might prefer it.", "r²SCAN": 1.0, "TASK": 1.0, "LAK": 1.0}, {"member": "Ce", "note": "In r²SCAN, TASK and LAK it has a moment.", "r²SCAN": 1.0, "TASK": 1.0, "LAK": 1.0}, {"member": "Hf", "note": "Another site or form lies close, and the other methods might prefer it. In r²SCAN, TASK and LAK its effect on the Fermi level is uncertain.", "r²SCAN": 2.0, "TASK": 2.0, "LAK": 2.0}, {"member": "W", "note": "It lowers its site's symmetry to the point group 1. Another site or form lies close, and the other methods might prefer it. In r²SCAN, TASK and LAK it has a moment. In r²SCAN and LAK a band edge isn't well defined. In TASK other states lie between the host's edges, so the cell's own gap is narrower.", "r²SCAN": 0.0, "TASK": 0.0, "LAK": 0.0}], "agreement": {"margin": 0.15, "all methods": {"on_each_member's_sign": {"agree": 10, "disagree": 0, "too_close_to_tell": 3}, "on_each_pair's_order": {"agree": 51, "disagree": 0, "too_close_to_tell": 27}}, "LAK against r²SCAN": {"on_each_member's_sign": {"agree": 10, "disagree": 0, "too_close_to_tell": 3}, "on_each_pair's_order": {"agree": 51, "disagree": 0, "too_close_to_tell": 27}, "mean_difference": 0.0, "mean_absolute_difference_as_percent_of_the_mean_size": 0.0, "mean_absolute_difference_in_changes_between_members_as_percent_of_their_mean_size": 0.0}, "TASK against r²SCAN": {"on_each_member's_sign": {"agree": 9, "disagree": 0, "too_close_to_tell": 3}, "on_each_pair's_order": {"agree": 45, "disagree": 0, "too_close_to_tell": 21}, "mean_difference": 0.0, "mean_absolute_difference_as_percent_of_the_mean_size": 0.0, "mean_absolute_difference_in_changes_between_members_as_percent_of_their_mean_size": 0.0}}}, {"quantity": "the change in the gap between the host's band edges, at the undoped lattice, in eV", "methods_and_checks": ["Plane-wave PAW calculations in VASP 6.6.1 (our patched build) of ordered supercells with the undoped lattice, on r²SCAN's structures (with rVV10 in a layered host), with no spin–orbit coupling. Our own script unfolds their bands onto the host's. None of these functionals has the carriers' dynamical screening, which narrows a real doped crystal's gap, and only the hybrid has part of their exchange. The gap's narrowing by carriers missed our check: for Si in β-Ga₂O₃ and Zn in GaAs, HSE06 gave only about 12% of that inferred from measurements, and the meta-GGAs about 5%. For 11 isovalent dopants in tetrahedral hosts and In₂O₃, HSE06's change of gap, with the lattice free, always had the measured sign, and a median error of 0.02 eV, or 18% (15 to 34% in the meta-GGAs). It missed our check on the differences between one host's dopants. The array's shape matters. For 147 dopants in two shapes of cell, scaled to one concentration, r²SCAN's change of gap differed by a median of 0.012 eV (28% of it), and for one in ten by over 0.04 eV, or more than its own size. The edges are the host's own, at Γ and at Γ, and each is the mean of any states that the dopant splits, at one k-point of the cell. Its own states, a split-off one or another valley may lie further into the gap."], "members": [{"member": "Al", "r²SCAN": -0.027, "TASK": -0.057, "LAK": -0.021}, {"member": "Si", "r²SCAN": -0.101, "TASK": -0.165, "LAK": -0.092}, {"member": "Ga", "r²SCAN": -0.045, "TASK": -0.098, "LAK": -0.053}, {"member": "Ge", "note": "Another site or form lies close, and the other methods might prefer it. In r²SCAN and LAK a band edge isn't well defined. In TASK other states lie between the host's edges, so the cell's own gap is narrower.", "TASK": 0.163}, {"member": "Zr", "note": "Another site or form lies close, and the other methods might prefer it. In r²SCAN, TASK and LAK its effect on the Fermi level is uncertain.", "r²SCAN": -0.044, "TASK": -0.116, "LAK": -0.033}, {"member": "Nb", "note": "In r²SCAN, TASK and LAK it has a moment.", "r²SCAN": -0.002, "TASK": -0.042, "LAK": 0.004}, {"member": "Mo", "note": "It lowers its site's symmetry to the point group 1. Another site or form lies close, and the other methods might prefer it. In r²SCAN, TASK and LAK it has a moment. In TASK its carriers are neither clearly free nor clearly bound. In TASK a band edge isn't well defined.", "r²SCAN": -0.074, "LAK": 0.036}, {"member": "In", "r²SCAN": -0.124, "TASK": -0.191, "LAK": -0.119}, {"member": "Sn", "note": "In r²SCAN, TASK and LAK a band edge isn't well defined."}, {"member": "Sb", "note": "Another site or form lies close, and the other methods might prefer it.", "r²SCAN": 0.241, "TASK": 0.149, "LAK": 0.242}, {"member": "Ce", "note": "In r²SCAN, TASK and LAK it has a moment.", "r²SCAN": 0.021, "TASK": -0.019, "LAK": 0.028}, {"member": "Hf", "note": "Another site or form lies close, and the other methods might prefer it. In r²SCAN, TASK and LAK its effect on the Fermi level is uncertain.", "r²SCAN": -0.058, "TASK": -0.132, "LAK": -0.048}, {"member": "W", "note": "It lowers its site's symmetry to the point group 1. Another site or form lies close, and the other methods might prefer it. In r²SCAN, TASK and LAK it has a moment. In r²SCAN and LAK a band edge isn't well defined. In TASK other states lie between the host's edges, so the cell's own gap is narrower.", "TASK": 0.195}], "agreement": {"margin": 0.01, "all methods": {"on_each_member's_sign": {"agree": 7, "disagree": 2, "too_close_to_tell": 1}, "on_each_pair's_order": {"agree": 37, "disagree": 6, "too_close_to_tell": 2}}, "r²SCAN against TASK": {"on_each_member's_sign": {"agree": 7, "disagree": 1, "too_close_to_tell": 1}, "on_each_pair's_order": {"agree": 35, "disagree": 0, "too_close_to_tell": 1}, "mean_difference": 0.0591, "mean_absolute_difference_as_percent_of_the_mean_size": 54.9, "mean_absolute_difference_in_changes_between_members_as_percent_of_their_mean_size": 21.0}, "LAK against TASK": {"on_each_member's_sign": {"agree": 7, "disagree": 1, "too_close_to_tell": 1}, "on_each_pair's_order": {"agree": 34, "disagree": 1, "too_close_to_tell": 1}, "mean_difference": 0.0643, "mean_absolute_difference_as_percent_of_the_mean_size": 59.8, "mean_absolute_difference_in_changes_between_members_as_percent_of_their_mean_size": 21.8}}}, {"quantity": "the change in the gap once the lattice is free, in eV", "methods_and_checks": ["Plane-wave PAW calculations in VASP 6.6.1 (our patched build) of ordered supercells with the undoped lattice, on r²SCAN's structures (with rVV10 in a layered host), with no spin–orbit coupling. Our own script unfolds their bands onto the host's. None of these functionals has the carriers' dynamical screening, which narrows a real doped crystal's gap, and only the hybrid has part of their exchange. The gap's narrowing by carriers missed our check: for Si in β-Ga₂O₃ and Zn in GaAs, HSE06 gave only about 12% of that inferred from measurements, and the meta-GGAs about 5%. For 11 isovalent dopants in tetrahedral hosts and In₂O₃, HSE06's change of gap, with the lattice free, always had the measured sign, and a median error of 0.02 eV, or 18% (15 to 34% in the meta-GGAs). It missed our check on the differences between one host's dopants. The array's shape matters. For 147 dopants in two shapes of cell, scaled to one concentration, r²SCAN's change of gap differed by a median of 0.012 eV (28% of it), and for one in ten by over 0.04 eV, or more than its own size. The edges are the host's own, at Γ and at Γ, and each is the mean of any states that the dopant splits, at one k-point of the cell. Its own states, a split-off one or another valley may lie further into the gap. To that is added the undoped host's change of gap, in r²SCAN, under the strain that would free the doped cell."], "members": [{"member": "Al", "r²SCAN": -0.028, "TASK": -0.059, "LAK": -0.023}, {"member": "Si", "r²SCAN": -0.113, "TASK": -0.177, "LAK": -0.104}, {"member": "Ga", "r²SCAN": -0.053, "TASK": -0.106, "LAK": -0.062}, {"member": "Ge", "note": "Another site or form lies close, and the other methods might prefer it. In r²SCAN and LAK a band edge isn't well defined. In TASK other states lie between the host's edges, so the cell's own gap is narrower.", "TASK": 0.144}, {"member": "Zr", "note": "Another site or form lies close, and the other methods might prefer it. In r²SCAN, TASK and LAK its effect on the Fermi level is uncertain.", "r²SCAN": -0.077, "TASK": -0.148, "LAK": -0.066}, {"member": "Nb", "note": "In r²SCAN, TASK and LAK it has a moment.", "r²SCAN": -0.014, "TASK": -0.055, "LAK": -0.008}, {"member": "Mo", "note": "It lowers its site's symmetry to the point group 1. Another site or form lies close, and the other methods might prefer it. In r²SCAN, TASK and LAK it has a moment. In TASK its carriers are neither clearly free nor clearly bound. In TASK a band edge isn't well defined.", "r²SCAN": -0.077, "LAK": 0.033}, {"member": "In", "r²SCAN": -0.148, "TASK": -0.214, "LAK": -0.142}, {"member": "Sn", "note": "In r²SCAN, TASK and LAK a band edge isn't well defined."}, {"member": "Sb", "note": "Another site or form lies close, and the other methods might prefer it.", "r²SCAN": 0.206, "TASK": 0.114, "LAK": 0.207}, {"member": "Ce", "note": "In r²SCAN, TASK and LAK it has a moment.", "r²SCAN": -0.019, "TASK": -0.058, "LAK": -0.011}, {"member": "Hf", "note": "Another site or form lies close, and the other methods might prefer it. In r²SCAN, TASK and LAK its effect on the Fermi level is uncertain.", "r²SCAN": -0.089, "TASK": -0.163, "LAK": -0.079}, {"member": "W", "note": "It lowers its site's symmetry to the point group 1. Another site or form lies close, and the other methods might prefer it. In r²SCAN, TASK and LAK it has a moment. In r²SCAN and LAK a band edge isn't well defined. In TASK other states lie between the host's edges, so the cell's own gap is narrower.", "TASK": 0.176}], "agreement": {"margin": 0.01, "all methods": {"on_each_member's_sign": {"agree": 8, "disagree": 1, "too_close_to_tell": 1}, "on_each_pair's_order": {"agree": 36, "disagree": 4, "too_close_to_tell": 5}}, "r²SCAN against TASK": {"on_each_member's_sign": {"agree": 9, "disagree": 0}, "on_each_pair's_order": {"agree": 33, "disagree": 0, "too_close_to_tell": 3}, "mean_difference": 0.059, "mean_absolute_difference_as_percent_of_the_mean_size": 48.5, "mean_absolute_difference_in_changes_between_members_as_percent_of_their_mean_size": 21.3}, "LAK against TASK": {"on_each_member's_sign": {"agree": 8, "disagree": 0, "too_close_to_tell": 1}, "on_each_pair's_order": {"agree": 32, "disagree": 0, "too_close_to_tell": 4}, "mean_difference": 0.0642, "mean_absolute_difference_as_percent_of_the_mean_size": 52.8, "mean_absolute_difference_in_changes_between_members_as_percent_of_their_mean_size": 22.5}}}, {"quantity": "the Fermi level's depth into the conduction band, in eV", "methods_and_checks": ["Plane-wave PAW calculations in VASP 6.6.1 (our patched build) of ordered supercells with the undoped lattice, on r²SCAN's structures (with rVV10 in a layered host), with no spin–orbit coupling. Our own script unfolds their bands onto the host's. The rise of the absorption edge, or of the Fermi level over the valence edge, missed our check: for 10 donors in oxides and GaN, HSE06's was always above the measured one, by a median of 0.24 eV, or 82%, and the meta-GGAs' by 0.23 to 0.29 eV. It had the right order in 39 of the 41 pairs of one lab's samples that differ by over 0.05 eV. Between two shapes of cell, for 120 donors and acceptors in r²SCAN, the dopant's effect on the Fermi level differed by a median of 0.006 eV (2% of its depth), and for one in ten by over 0.04 eV (9%). Its effect on the mass differed by under 4% of the mass for nine in ten."], "members": [{"member": "Al", "r²SCAN": 0.75, "TASK": 0.687, "LAK": 0.737}, {"member": "Si", "r²SCAN": 1.1, "TASK": 1.036, "LAK": 1.086}, {"member": "Ga", "r²SCAN": 0.75, "TASK": 0.685, "LAK": 0.737}, {"member": "Zr", "note": "Another site or form lies close, and the other methods might prefer it. In r²SCAN, TASK and LAK its effect on the Fermi level is uncertain.", "r²SCAN": 1.086, "TASK": 1.018, "LAK": 1.073}, {"member": "Nb", "note": "In r²SCAN, TASK and LAK it has a moment.", "r²SCAN": 0.733, "TASK": 0.664, "LAK": 0.723}, {"member": "Mo", "note": "It lowers its site's symmetry to the point group 1. Another site or form lies close, and the other methods might prefer it. In r²SCAN, TASK and LAK it has a moment. In TASK its carriers are neither clearly free nor clearly bound. In TASK a band edge isn't well defined.", "r²SCAN": 0.802, "LAK": 0.685}, {"member": "In", "r²SCAN": 0.697, "TASK": 0.594, "LAK": 0.683}, {"member": "Sb", "note": "Another site or form lies close, and the other methods might prefer it.", "r²SCAN": 0.581, "TASK": 0.533, "LAK": 0.576}, {"member": "Ce", "note": "In r²SCAN, TASK and LAK it has a moment.", "TASK": 0.652, "LAK": 0.714}, {"member": "Hf", "note": "Another site or form lies close, and the other methods might prefer it. In r²SCAN, TASK and LAK its effect on the Fermi level is uncertain.", "r²SCAN": 1.091, "TASK": 1.024, "LAK": 1.078}], "agreement": {"margin": 0.03, "all methods": {"on_each_member's_sign": {"agree": 10, "disagree": 0}, "on_each_pair's_order": {"agree": 31, "disagree": 3, "too_close_to_tell": 10}}, "r²SCAN against LAK": {"on_each_member's_sign": {"agree": 9, "disagree": 0}, "on_each_pair's_order": {"agree": 26, "disagree": 3, "too_close_to_tell": 7}, "mean_difference": 0.0236, "mean_absolute_difference_as_percent_of_the_mean_size": 2.9, "mean_absolute_difference_in_changes_between_members_as_percent_of_their_mean_size": 11.5}, "TASK against LAK": {"on_each_member's_sign": {"agree": 9, "disagree": 0}, "on_each_pair's_order": {"agree": 27, "disagree": 0, "too_close_to_tell": 9}, "mean_difference": -0.0571, "mean_absolute_difference_as_percent_of_the_mean_size": 6.9, "mean_absolute_difference_in_changes_between_members_as_percent_of_their_mean_size": 6.1}}}, {"quantity": "the electrons' optical mass, in free electron masses", "methods_and_checks": ["Plane-wave PAW calculations in VASP 6.6.1 (our patched build) of ordered supercells with the undoped lattice, on r²SCAN's structures (with rVV10 in a layered host), with no spin–orbit coupling. Our own script unfolds their bands onto the host's. The masses missed our check against measured plasma energies: for 10 pairs of host and dopant, HSE06's median error was 32%, and the meta-GGAs' 19 to 34%. In HSE06, Mo in In₂O₃ got no mass, and counts as a miss. P in Ge was within 1%, Sn in In₂O₃ about 10% too light, C in GaAs 45% too heavy, and Nb in SrTiO₃ 65% too light. Two labs' masses for Al in ZnO themselves differ by a factor of 1.8. Between two shapes of cell, for 120 donors and acceptors in r²SCAN, the dopant's effect on the Fermi level differed by a median of 0.006 eV (2% of its depth), and for one in ten by over 0.04 eV (9%). Its effect on the mass differed by under 4% of the mass for nine in ten."], "members": [{"member": "Al", "r²SCAN": 0.439, "TASK": 0.458, "LAK": 0.442}, {"member": "Si", "r²SCAN": 0.507, "TASK": 0.513, "LAK": 0.507}, {"member": "Ga", "r²SCAN": 0.438, "TASK": 0.457, "LAK": 0.44}, {"member": "Zr", "note": "Another site or form lies close, and the other methods might prefer it. In r²SCAN, TASK and LAK its effect on the Fermi level is uncertain.", "r²SCAN": 0.512, "TASK": 0.521, "LAK": 0.512}, {"member": "Nb", "note": "In r²SCAN, TASK and LAK it has a moment.", "r²SCAN": 0.447, "TASK": 0.472, "LAK": 0.449}, {"member": "Mo", "note": "It lowers its site's symmetry to the point group 1. Another site or form lies close, and the other methods might prefer it. In r²SCAN, TASK and LAK it has a moment. In TASK its carriers are neither clearly free nor clearly bound. In TASK a band edge isn't well defined.", "r²SCAN": 0.466, "LAK": 0.465}, {"member": "In", "r²SCAN": 0.456, "TASK": 0.492, "LAK": 0.457}, {"member": "Sb", "note": "Another site or form lies close, and the other methods might prefer it.", "r²SCAN": 0.489, "TASK": 0.551, "LAK": 0.491}, {"member": "Ce", "note": "In r²SCAN, TASK and LAK it has a moment.", "TASK": 0.505, "LAK": 0.461}, {"member": "Hf", "note": "Another site or form lies close, and the other methods might prefer it. In r²SCAN, TASK and LAK its effect on the Fermi level is uncertain.", "r²SCAN": 0.512, "TASK": 0.52, "LAK": 0.512}], "agreement": {"margin": 0.04, "all methods": {"on_each_member's_sign": {"agree": 10, "disagree": 0}, "on_each_pair's_order": {"agree": 15, "disagree": 0, "too_close_to_tell": 29}}, "r²SCAN against LAK": {"on_each_member's_sign": {"agree": 9, "disagree": 0}, "on_each_pair's_order": {"agree": 18, "disagree": 0, "too_close_to_tell": 18}, "mean_difference": -0.001, "mean_absolute_difference_as_percent_of_the_mean_size": 0.3, "mean_absolute_difference_in_changes_between_members_as_percent_of_their_mean_size": null}, "TASK against LAK": {"on_each_member's_sign": {"agree": 9, "disagree": 0}, "on_each_pair's_order": {"agree": 12, "disagree": 0, "too_close_to_tell": 24}, "mean_difference": 0.0242, "mean_absolute_difference_as_percent_of_the_mean_size": 5.1, "mean_absolute_difference_in_changes_between_members_as_percent_of_their_mean_size": null}}}, {"quantity": "the electrons' optical mass over that of the undoped host's rigid bands with as many, less one, in %", "methods_and_checks": ["Plane-wave PAW calculations in VASP 6.6.1 (our patched build) of ordered supercells with the undoped lattice, on r²SCAN's structures (with rVV10 in a layered host), with no spin–orbit coupling. Our own script unfolds their bands onto the host's. Between two shapes of cell, for 120 donors and acceptors in r²SCAN, the dopant's effect on the Fermi level differed by a median of 0.006 eV (2% of its depth), and for one in ten by over 0.04 eV (9%). Its effect on the mass differed by under 4% of the mass for nine in ten."], "members": [{"member": "Al", "r²SCAN": 0.0, "TASK": 0.0, "LAK": 0.0}, {"member": "Si", "r²SCAN": 0.0, "TASK": 0.0, "LAK": 0.0}, {"member": "Ga", "r²SCAN": 0.0, "TASK": 0.0, "LAK": 0.0}, {"member": "Zr", "note": "Another site or form lies close, and the other methods might prefer it. In r²SCAN, TASK and LAK its effect on the Fermi level is uncertain.", "r²SCAN": 1.0, "TASK": 1.0, "LAK": 1.0}, {"member": "Nb", "note": "In r²SCAN, TASK and LAK it has a moment.", "r²SCAN": 2.0, "TASK": 3.0, "LAK": 2.0}, {"member": "Mo", "note": "It lowers its site's symmetry to the point group 1. Another site or form lies close, and the other methods might prefer it. In r²SCAN, TASK and LAK it has a moment. In TASK its carriers are neither clearly free nor clearly bound. In TASK a band edge isn't well defined.", "r²SCAN": 6.0, "LAK": 6.0}, {"member": "In", "r²SCAN": 4.0, "TASK": 7.0, "LAK": 4.0}, {"member": "Sb", "note": "Another site or form lies close, and the other methods might prefer it.", "r²SCAN": 12.0, "TASK": 20.0, "LAK": 12.0}, {"member": "Ce", "note": "In r²SCAN, TASK and LAK it has a moment.", "TASK": 10.0, "LAK": 5.0}, {"member": "Hf", "note": "Another site or form lies close, and the other methods might prefer it. In r²SCAN, TASK and LAK its effect on the Fermi level is uncertain.", "r²SCAN": 1.0, "TASK": 1.0, "LAK": 1.0}], "agreement": {"margin": 8.0, "all methods": {"on_each_member's_sign": {"agree": 1, "disagree": 0, "too_close_to_tell": 9}, "on_each_pair's_order": {"agree": 6, "disagree": 0, "too_close_to_tell": 38}}, "r²SCAN against LAK": {"on_each_member's_sign": {"agree": 1, "disagree": 0, "too_close_to_tell": 8}, "on_each_pair's_order": {"agree": 6, "disagree": 0, "too_close_to_tell": 30}, "mean_difference": 0.0, "mean_absolute_difference_as_percent_of_the_mean_size": null, "mean_absolute_difference_in_changes_between_members_as_percent_of_their_mean_size": null}, "TASK against LAK": {"on_each_member's_sign": {"agree": 1, "disagree": 0, "too_close_to_tell": 8}, "on_each_pair's_order": {"agree": 6, "disagree": 0, "too_close_to_tell": 30}, "mean_difference": 1.89, "mean_absolute_difference_as_percent_of_the_mean_size": null, "mean_absolute_difference_in_changes_between_members_as_percent_of_their_mean_size": null}}}, {"quantity": "the rise of the vertical absorption edge with electrons, at the undoped lattice, in eV", "methods_and_checks": ["Plane-wave PAW calculations in VASP 6.6.1 (our patched build) of ordered supercells with the undoped lattice, on r²SCAN's structures (with rVV10 in a layered host), with no spin–orbit coupling. Our own script unfolds their bands onto the host's. None of these functionals has the carriers' dynamical screening, which narrows a real doped crystal's gap, and only the hybrid has part of their exchange. The rise of the absorption edge, or of the Fermi level over the valence edge, missed our check: for 10 donors in oxides and GaN, HSE06's was always above the measured one, by a median of 0.24 eV, or 82%, and the meta-GGAs' by 0.23 to 0.29 eV. It had the right order in 39 of the 41 pairs of one lab's samples that differ by over 0.05 eV."], "members": [{"member": "Al", "r²SCAN": 0.728, "TASK": 0.634, "LAK": 0.719}, {"member": "Si", "r²SCAN": 1.009, "TASK": 0.879, "LAK": 1.002}, {"member": "Ga", "r²SCAN": 0.71, "TASK": 0.592, "LAK": 0.687}, {"member": "Zr", "note": "Another site or form lies close, and the other methods might prefer it. In r²SCAN, TASK and LAK its effect on the Fermi level is uncertain.", "r²SCAN": 1.052, "TASK": 0.91, "LAK": 1.047}, {"member": "Nb", "note": "In r²SCAN, TASK and LAK it has a moment.", "r²SCAN": 0.736, "TASK": 0.626, "LAK": 0.73}, {"member": "Mo", "note": "It lowers its site's symmetry to the point group 1. Another site or form lies close, and the other methods might prefer it. In r²SCAN, TASK and LAK it has a moment. In TASK its carriers are neither clearly free nor clearly bound. In TASK a band edge isn't well defined.", "r²SCAN": 0.731, "LAK": 0.722}, {"member": "In", "r²SCAN": 0.577, "TASK": 0.408, "LAK": 0.568}, {"member": "Sb", "note": "Another site or form lies close, and the other methods might prefer it.", "r²SCAN": 0.827, "TASK": 0.686, "LAK": 0.821}, {"member": "Ce", "note": "In r²SCAN, TASK and LAK it has a moment.", "TASK": 0.638, "LAK": 0.746}, {"member": "Hf", "note": "Another site or form lies close, and the other methods might prefer it. In r²SCAN, TASK and LAK its effect on the Fermi level is uncertain.", "r²SCAN": 1.043, "TASK": 0.901, "LAK": 1.038}], "agreement": {"margin": 0.03, "all methods": {"on_each_member's_sign": {"agree": 10, "disagree": 0}, "on_each_pair's_order": {"agree": 34, "disagree": 0, "too_close_to_tell": 10}}, "r²SCAN against LAK": {"on_each_member's_sign": {"agree": 9, "disagree": 0}, "on_each_pair's_order": {"agree": 29, "disagree": 0, "too_close_to_tell": 7}, "mean_difference": 0.00878, "mean_absolute_difference_as_percent_of_the_mean_size": 1.1, "mean_absolute_difference_in_changes_between_members_as_percent_of_their_mean_size": 2.6}, "TASK against LAK": {"on_each_member's_sign": {"agree": 9, "disagree": 0}, "on_each_pair's_order": {"agree": 31, "disagree": 0, "too_close_to_tell": 5}, "mean_difference": -0.12, "mean_absolute_difference_as_percent_of_the_mean_size": 14.7, "mean_absolute_difference_in_changes_between_members_as_percent_of_their_mean_size": 14.3}}}, {"quantity": "the lattice's mean linear strain over the dopants' density, in Å³", "methods_and_checks": ["r²SCAN in VASP 6.6.1 (our patched build): the stress of an ordered supercell, relaxed at the undoped lattice, over the host's stiffness. Against measured lattices, for 17 dopants in Si, Ge, diamond, GaAs, GaSb and two oxides, the median error in the strain over the dopants' density was 0.25 Å³, or 9%, with every sign right, which passed our check. In those oxides, Nb's in SrTiO₃ was 1% too large, and Sn's in In₂O₃ 37% too small. It has no layered host."], "members": [{"member": "Al", "r²SCAN": 0.2}, {"member": "Si", "r²SCAN": 1.95}, {"member": "Ga", "r²SCAN": 1.25}, {"member": "Ge", "note": "Another site or form lies close, and the other methods might prefer it. In r²SCAN and LAK a band edge isn't well defined. In TASK other states lie between the host's edges, so the cell's own gap is narrower.", "r²SCAN": 1.95}, {"member": "Zr", "note": "Another site or form lies close, and the other methods might prefer it. In r²SCAN, TASK and LAK its effect on the Fermi level is uncertain.", "r²SCAN": 5.79}, {"member": "Nb", "note": "In r²SCAN, TASK and LAK it has a moment.", "r²SCAN": 3.13}, {"member": "Mo", "note": "It lowers its site's symmetry to the point group 1. Another site or form lies close, and the other methods might prefer it. In r²SCAN, TASK and LAK it has a moment. In TASK its carriers are neither clearly free nor clearly bound. In TASK a band edge isn't well defined.", "r²SCAN": 2.66}, {"member": "In", "r²SCAN": 3.68}, {"member": "Sn", "note": "In r²SCAN, TASK and LAK a band edge isn't well defined.", "r²SCAN": 3.93}, {"member": "Sb", "note": "Another site or form lies close, and the other methods might prefer it.", "r²SCAN": 5.37}, {"member": "Ce", "note": "In r²SCAN, TASK and LAK it has a moment.", "r²SCAN": 6.19}, {"member": "Hf", "note": "Another site or form lies close, and the other methods might prefer it. In r²SCAN, TASK and LAK its effect on the Fermi level is uncertain.", "r²SCAN": 5.52}, {"member": "W", "note": "It lowers its site's symmetry to the point group 1. Another site or form lies close, and the other methods might prefer it. In r²SCAN, TASK and LAK it has a moment. In r²SCAN and LAK a band edge isn't well defined. In TASK other states lie between the host's edges, so the cell's own gap is narrower.", "r²SCAN": 2.37}]}, {"quantity": "the scattering potential for electrons, in eV Å³", "methods_and_checks": ["Plane-wave PAW calculations in VASP 6.6.1 (our patched build) of ordered supercells with the undoped lattice, on r²SCAN's structures (with rVV10 in a layered host), with no spin–orbit coupling. Our own script unfolds their bands onto the host's. The array folds host states near the conduction edge onto each other, and the dopant's self-consistent potential mixes them. The scattering potential is the root-mean-square matrix element between those that first become nearly level, about 0.78 eV from the edge and 0.56 Å⁻¹ apart, times the cell's volume. Where a second band is nearly level at the same wavevector, the mean includes the element with it too, which may be zero by symmetry. In the Born approximation the rate of scattering between them goes as its square. It isn't a mobility, and says nothing of scattering between other states. It's left out where the dopant mixes them strongly with further levels. It hasn't been checked against measurements."], "members": [{"member": "Al", "r²SCAN": 39.0, "TASK": 43.0, "LAK": 41.0}, {"member": "Si", "r²SCAN": 110.0, "TASK": 130.0, "LAK": 110.0}, {"member": "Ga", "r²SCAN": 90.0, "TASK": 110.0, "LAK": 93.0}, {"member": "Ge", "note": "Another site or form lies close, and the other methods might prefer it. In r²SCAN and LAK a band edge isn't well defined. In TASK other states lie between the host's edges, so the cell's own gap is narrower.", "TASK": 210.0}, {"member": "Zr", "note": "Another site or form lies close, and the other methods might prefer it. In r²SCAN, TASK and LAK its effect on the Fermi level is uncertain.", "r²SCAN": 120.0, "TASK": 150.0, "LAK": 130.0}, {"member": "Nb", "note": "In r²SCAN, TASK and LAK it has a moment.", "r²SCAN": 62.0, "TASK": 87.0, "LAK": 63.0}, {"member": "Mo", "note": "It lowers its site's symmetry to the point group 1. Another site or form lies close, and the other methods might prefer it. In r²SCAN, TASK and LAK it has a moment. In TASK its carriers are neither clearly free nor clearly bound. In TASK a band edge isn't well defined.", "r²SCAN": 66.0, "LAK": 72.0}, {"member": "In", "r²SCAN": 220.0, "TASK": 290.0, "LAK": 230.0}, {"member": "Sb", "note": "Another site or form lies close, and the other methods might prefer it.", "r²SCAN": 180.0, "TASK": 180.0, "LAK": 180.0}, {"member": "Ce", "note": "In r²SCAN, TASK and LAK it has a moment.", "r²SCAN": 70.0, "TASK": 88.0, "LAK": 72.0}, {"member": "Hf", "note": "Another site or form lies close, and the other methods might prefer it. In r²SCAN, TASK and LAK its effect on the Fermi level is uncertain.", "r²SCAN": 140.0, "TASK": 170.0, "LAK": 140.0}, {"member": "W", "note": "It lowers its site's symmetry to the point group 1. Another site or form lies close, and the other methods might prefer it. In r²SCAN, TASK and LAK it has a moment. In r²SCAN and LAK a band edge isn't well defined. In TASK other states lie between the host's edges, so the cell's own gap is narrower.", "TASK": 150.0}], "agreement": {"margin": 10.0, "all methods": {"on_each_member's_sign": {"agree": 10, "disagree": 0}, "on_each_pair's_order": {"agree": 39, "disagree": 0, "too_close_to_tell": 6}}, "r²SCAN against TASK": {"on_each_member's_sign": {"agree": 9, "disagree": 0}, "on_each_pair's_order": {"agree": 33, "disagree": 0, "too_close_to_tell": 3}, "mean_difference": -24.1, "mean_absolute_difference_as_percent_of_the_mean_size": 17.4, "mean_absolute_difference_in_changes_between_members_as_percent_of_their_mean_size": 26.3}, "LAK against TASK": {"on_each_member's_sign": {"agree": 9, "disagree": 0}, "on_each_pair's_order": {"agree": 33, "disagree": 0, "too_close_to_tell": 3}, "mean_difference": -21.0, "mean_absolute_difference_as_percent_of_the_mean_size": 15.1, "mean_absolute_difference_in_changes_between_members_as_percent_of_their_mean_size": 23.3}}}, {"quantity": "the gap between the cell's own filled and empty bands, at the undoped lattice, in eV", "methods_and_checks": ["Plane-wave PAW calculations in VASP 6.6.1 (our patched build) of ordered supercells with the undoped lattice, on r²SCAN's structures (with rVV10 in a layered host), with no spin–orbit coupling. Our own script unfolds their bands onto the host's. It's over the k-points that were run, and counts the dopant's own bands. It's negative where they overlap, and isn't given where the carriers are clearly free or a band is partly filled."], "members": [{"member": "Ge", "note": "Another site or form lies close, and the other methods might prefer it. In r²SCAN and LAK a band edge isn't well defined. In TASK other states lie between the host's edges, so the cell's own gap is narrower.", "r²SCAN": 1.292, "TASK": 2.164, "LAK": 1.401}, {"member": "Zr", "note": "Another site or form lies close, and the other methods might prefer it. In r²SCAN, TASK and LAK its effect on the Fermi level is uncertain."}, {"member": "Nb", "note": "In r²SCAN, TASK and LAK it has a moment."}, {"member": "Mo", "note": "It lowers its site's symmetry to the point group 1. Another site or form lies close, and the other methods might prefer it. In r²SCAN, TASK and LAK it has a moment. In TASK its carriers are neither clearly free nor clearly bound. In TASK a band edge isn't well defined."}, {"member": "Sn", "note": "In r²SCAN, TASK and LAK a band edge isn't well defined.", "r²SCAN": 1.117, "TASK": 1.9, "LAK": 1.203}, {"member": "Sb", "note": "Another site or form lies close, and the other methods might prefer it."}, {"member": "Ce", "note": "In r²SCAN, TASK and LAK it has a moment."}, {"member": "Hf", "note": "Another site or form lies close, and the other methods might prefer it. In r²SCAN, TASK and LAK its effect on the Fermi level is uncertain."}, {"member": "W", "note": "It lowers its site's symmetry to the point group 1. Another site or form lies close, and the other methods might prefer it. In r²SCAN, TASK and LAK it has a moment. In r²SCAN and LAK a band edge isn't well defined. In TASK other states lie between the host's edges, so the cell's own gap is narrower.", "r²SCAN": 0.527, "TASK": 1.351, "LAK": 0.746}], "agreement": {"margin": 0.01, "all methods": {"on_each_member's_sign": {"agree": 3, "disagree": 0}, "on_each_pair's_order": {"agree": 3, "disagree": 0}}, "TASK against r²SCAN": {"on_each_member's_sign": {"agree": 3, "disagree": 0}, "on_each_pair's_order": {"agree": 3, "disagree": 0}, "mean_difference": 0.826, "mean_absolute_difference_as_percent_of_the_mean_size": 84.4, "mean_absolute_difference_in_changes_between_members_as_percent_of_their_mean_size": 11.6}, "LAK against r²SCAN": {"on_each_member's_sign": {"agree": 3, "disagree": 0}, "on_each_pair's_order": {"agree": 3, "disagree": 0}, "mean_difference": 0.138, "mean_absolute_difference_as_percent_of_the_mean_size": 14.1, "mean_absolute_difference_in_changes_between_members_as_percent_of_their_mean_size": 17.4}}}]}